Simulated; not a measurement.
{"formula": "Ca2EuCu2O4Cl2", "space_group": "I4/mmm", "property": "Bader charges", "method": {"name": "r²SCAN+U (U = 3 eV on Cu), with Bader's analysis of the density", "program": "our DFT code", "known_error": "In our tests on over 100 crystals, our DFT code's and VASP's mean charges of an element differed by 0.01 e in the median, and by about 0.3 e at most, in perchlorates, where our DFT code's match a calculation with all the electrons."}, "notes": ["A Bader charge is not an oxidation state: in a salt it's usually smaller, and in an alloy it also counts how the atoms share the space.", "Our own script averages the atoms' charges, and gives any maximum of the density on a bond between two like atoms of a non-metal or metalloid to those atoms.", "Electrons between the atoms, as in an electride, count as an atom's unless the density has a maximum there.", "The remaining notes are on the crystal's structure and ground state.", "r²SCAN puts Eu's filled 4f levels too high, which narrows the gap of a compound of divalent Eu or closes it, and its volume can be 5% too small. It also binds trivalent Eu too weakly, by about 0.6 eV for each Eu atom beyond its usual error, in our test against measurement.", "r²SCAN+U can choose the wrong magnetic order, or give one to a crystal that really has none."], "caution": "The crystal's structure or ground state is in some doubt; see the notes after the results.", "values": {"mean_charges_e": {"Ca": 1.61, "Eu": 1.86, "Cu": 0.91, "O": -1.31, "Cl": -0.82}, "mean_basin_volumes_Å3": {"Ca": 12.6, "Eu": 15.1, "Cu": 10.3, "O": 12.0, "Cl": 27.2}}, "structure": {"cell": {"a": 3.92, "c": 21.22}, "sites": [["Ca", "4e", 0, 0, 0.1492], ["Eu", "2a", 0, 0, 0], ["Cu", "4e", 0, 0, 0.4258], ["O", "8g", 0, 0.5, 0.0756], ["Cl", "4e", 0, 0, 0.2969]], "relaxed_in": "r²SCAN+U (U = 3 eV on Cu)", "starting_structure": "a calculated one from the Open Quantum Materials Database"}, "ground_state": {"method": "r²SCAN+U", "program": "our DFT code", "energy_above_hull_meV_per_atom": 44, "magnetic_order": "antiferromagnetic"}, "notes_on_the_results": {"notes": ["The remaining notes are on the crystal's structure and ground state.", "Its Eu has a moment of about 6 μB, which marks it as trivalent, or nearly so. The real trivalent ion has no moment in its ground state, since its orbital moment, which is left out here, cancels its spin. r²SCAN+U also puts its one empty majority-spin 4f level at or just above the Fermi level, which closes any real gap or makes it far too narrow.", "The crystal comes out as a metal with its U, which suits insulators: a U favours moments, and an order of charges or orbitals that would open a gap can be missed."]}, "run_times": {"this_property": ["Our DFT code, r²SCAN+U single point with Bader charges (22 atoms, 400 k-points, spin-polarised): 2.6 min on 16 vCPUs (Intel Xeon)."]}}